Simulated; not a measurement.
{"formula": "RhP2", "space_group": "P2_1/c", "property": "self-trapping of a carrier as a small polaron", "of": {"carrier": "electron"}, "method": {"name": "r²SCAN supercell at one k-point, searched from several distortions in PBEsol, with the carrier's self-interaction avoided by taking its energy from an orbital of the distorted, neutral cell and its forces from a run with a twentieth of it", "program": "VASP 6.6.1, with our DFT code for the permittivities", "known_error": "In 34 cases in oxides and halides, of which only three were free holes, it agreed with measurement on whether a carrier traps itself."}, "notes": ["A starting distortion around a single atom was calculated for Rh, and for no other element."], "caution": "The crystal's structure or ground state is in some doubt; see the notes after the results.", "structure": {"cell": {"a": 5.766, "b": 5.81, "c": 5.858, "beta": 112.47}, "sites": [["Rh", "4e", 0.2278, 0.0016, 0.2105], ["P", "4e", 0.1656, 0.1226, 0.813], ["P", "4e", 0.3398, 0.6198, 0.1335]], "relaxed_in": "r²SCAN", "starting_structure": "a calculated one from the Materials Project"}, "values": {"trapping_energy_eV": 0.0}, "ground_state": {"method": "r²SCAN", "program": "our DFT code", "energy_above_hull_meV_per_atom": 0, "magnetic_order": "none"}, "notes_on_the_results": {"notes": ["The supercell has 72 atoms, and its images lie 10.9 Å apart. In that cell, at one mean-value k-point, away from Γ, VASP relaxed three starting distortions with PBEsol, in which none bound the electron, and then the likeliest of them with r²SCAN. In r²SCAN, at that k-point, the undistorted cell's lowest empty orbital is 71% on Rh and 29% on P, counting only what lies within spheres about the atoms, which would miss much of it if it is s-like.", "No self-trapped electron was found. From the likeliest starting structure it spread too far to count as localised in both functionals, even when the forces that it exerts on the atoms were artificially increased. So the trapping energy is given as 0. A large polaron, wider than the cell, isn't ruled out.", "The remaining notes are on the crystal's structure and ground state.", "In r²SCAN, a gap as narrow as this crystal's is often half the real one, or less."]}, "run_times": {"this_property": ["Our DFT code, r²SCAN single point (12 atoms, 48 k-points): 8 s on 4 vCPUs (AMD EPYC).", "Our DFT code, r²SCAN DFPT Γ-point phonons, permittivity and Born charges with their ground state (12 atoms, 128 k-points, 520-point k-mesh for the density and further k-points of its own for the field's response): 2.2 min on 16 vCPUs (AMD EPYC)."]}}